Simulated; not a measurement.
{"formula": "Bi2Te3", "space_group": "R-3m", "property": "the formation energy and the cohesive energy", "method": {"name": "the RPA on formation and cohesion, starting from the crystal as relaxed in r²SCAN+rVV10", "program": "VASP 6.6.1", "as_run": ["VASP calculated the energy by the RPA, with exact exchange, on r²SCAN's orbitals, for the structure that r²SCAN+rVV10 relaxed, and moved no atom."], "by_quantity": ["formation energy, cohesive energy: RPA"], "in_general": "Exact exchange plus correlation in the random-phase approximation (RPA), on r²SCAN's orbitals, for the relaxed crystal, its elements and most free atoms, without vibrations. It takes metals and magnets. In our tests it missed 41 measured formation enthalpies by 0.05 eV per atom on average, and r²SCAN by 0.07. Twelve light insulators' cohesive energies were 0.1 to 0.4 eV per atom below the measurements in Goldzak et al. (2022). VASP gives the exchange and correlation energies. In a second check, our DFT code repeats them for the crystal and most elements, but no free atom. Our own scripts combine and extrapolate runs with several cutoffs, k-meshes, boxes and frozen cores.", "caveats": ["The error is judged from the changes with the k-mesh and from tests against a second program. The cohesive energy's error also has an allowance for the free atoms, which is largest, and partly a guess, for an open d shell. Both errors leave out the RPA's own error.", "The RPA's orbitals, r²SCAN's and not PBEsol's, were chosen here partly because they matched measured energies and volumes slightly better, in tests that may have included this crystal."]}, "notes": ["VASP calculated the energy by the RPA, with exact exchange, on r²SCAN's orbitals, for the structure that r²SCAN+rVV10 relaxed, and moved no atom.", "The error is judged from the changes with the k-mesh and from tests against a second program. The cohesive energy's error also has an allowance for the free atoms, which is largest, and partly a guess, for an open d shell. Both errors leave out the RPA's own error. Between two forms of one formula the elements cancel, which usually leaves an error of 0.01 to 0.025 eV per atom. The calculations went as far as 32 k-points for Bi₂Te₃."], "values": {"formation_energy_by_the_RPA_in_eV_per_atom": -0.25, "cohesive_energy_by_the_RPA_in_eV_per_atom": 2.59}, "structure": {"cell": {"a": 4.393, "c": 31.47}, "sites": [["Bi", "6c", 0, 0, 0.3982], ["Te", "3a", 0, 0, 0], ["Te", "6c", 0, 0, 0.2141]], "relaxed_in": "r²SCAN+rVV10", "starting_structure": "a measured one from the Crystallography Open Database"}, "notes_on_the_results": {"notes": ["Formation energy by the RPA: −0.25 ± 0.03 eV per atom, from rhombohedral Bi (space group R-3m) and trigonal Te (space group P3_121), whose energies were found beforehand. Solid Bi and Te are as r²SCAN+rVV10 relaxed them.", "r²SCAN+rVV10 itself gives a formation energy of −0.271 eV per atom.", "Cohesive energy by the RPA: 2.59 ± 0.06 eV per atom, from free atoms, without zero-point motion. For comparison, it gives 2.52 for rhombohedral Bi and 2.22 for trigonal Te, in eV per atom.", "r²SCAN+rVV10 itself gives a cohesive energy of 2.79 eV per atom. All of these leave out spin–orbit coupling, which lowers a free atom of Bi or Te, whose shell is open. That alone would make a measured cohesive energy lower, by up to about 0.52 eV per atom."], "on_the_method": {"uncertainty_of_the_calculation": {"formation energy": "0.03 eV per atom", "cohesive energy": "0.06 eV per atom"}}}, "run_times": {"this_calculation": ["Choice of k-meshes: 1 s on 4 vCPUs (AMD EPYC).", "VASP, r²SCAN ground state, 5 runs (5 atoms): from 14 s (2×2×2 k-mesh) to 57 s (864 k-points) on 16 vCPUs, summing to 2.2 min.", "VASP, RPA@r²SCAN total energy with its ground state (5 atoms, 16 k-points, 400 eV cutoff, all bands, 267 eV response cutoff): 32 min on 32 vCPUs (AMD EPYC).", "VASP, EXX@r²SCAN energy with its ground state, 2 runs (5 atoms, 16 k-points): 51 to 57 s each on 16 vCPUs.", "VASP, RPA@r²SCAN total energy at reduced cutoffs with its ground state (5 atoms, 16 k-points, 320 eV cutoff, bands to 220 eV, 150 eV response cutoff): 3.5 min on 16 vCPUs (AMD EPYC).", "VASP, RPA@r²SCAN total energy at reduced cutoffs with its ground state (5 atoms, 32 k-points, 320 eV cutoff, bands to 220 eV, 150 eV response cutoff): 12 min on 32 vCPUs (AMD EPYC).", "Together these used 25 vCPU-hours."]}}